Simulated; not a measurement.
{"step": "cyclo[C(CCH)CHCHCHCHCH]* → cyclo[C(CCH)CCHCHCHCH]* + H*", "covered_by": "O*, 12 in the cell, or 10.7 a nm²", "face": "Mo(110)", "about": "Part of a network of reactions for the thermal atomic layer deposition of Mo on itself. The slab was cut from the crystal at rev-vdW-DF2's lattice (a = 3.149 Å), and is 6.7 Å thick, with its lowest 50% of atoms held. In rev-vdW-DF2's tests of this slab with Cl, CO and an adatom, a finer k-mesh than the energies' moved an energy of adsorption by up to 0.03 eV (1.5%), a wider cell (where the site was the same) by 0.02 eV (0.8%), and more held layers by 0.02 eV (0.9%), where the percentages are of those energies' mean size. ", "method": "Plane-wave PAW DFT in our DFT code. rev-vdW-DF2 made the structures and vibrations, from starts that learned potentials proposed, and r²SCAN+rVV10, optB88-vdW and RPBE are single points on those structures. optB88-vdW is close kin to rev-vdW-DF2, so their agreement shows little. RPBE has no dispersion, so it binds large fragments too weakly, to the slab and to each other. A star marks what is adsorbed. Energies are electronic, with no zero-point energy unless they say so. PET-MAD ran with D3 dispersion. The slab is Mo64, with its lowest 32 atoms held, in a cell of 1.12 nm² by 25 Å, with a dipole correction. Its k-mesh is 2×2 shifted for structures and 3×3 for energies, which are extrapolated from a Gaussian smearing of 0.2 eV. Each energy had a search for lower electronic states. rev-vdW-DF2's also tested for a magnet, and the other methods have spin only where it found one. In a bond or a structure the slab's atoms are marked (s) and the layer's (l), and z is from the slab's highest atom under the layer alone. Atoms count as bonded within 1.22 times the sum of their covalent radii plus 0.1 Å, and hollows of different stacking aren't told apart. Wavenumbers are with the slab held still, so by the reduced mass the stretch of a bond to one of its atoms is too low, by up to about half where that atom is much the lighter. The layer is held still too, so the stretch of a heavy atom's bond to one of its light atoms can be several times too low. The layer's copies are spectators, and whatever the equation names is added to them. Every structure has that same count, which stay whole on the slab but are arranged anew, and its energy is taken against the layer alone, as its own search arranged it, which needn't be the lowest way. What is added can squeeze the spectators into the rest of a small cell, which can cost more than on a wide face at this coverage. Only a metal atom that is added, bare or in a complex, may bond to spectators, and not if one of its ligands is their like. Any other bond to one counts as another species, and so as another step. Whether such a layer would form, or last at a process's temperature, isn't tested here. Each reactant and product is at its lowest found, in a cell of its own with the whole layer.", "the_layer_alone_in_rev-vdW-DF2": {"copies_by_their_bonds": {"O to 3 Mo": 11, "O to 4 Mo": 1}}, "search": "The learned potential PET-MAD began 18 scans and 40 guesses with the bonds half made, tried tops in 64 further arrangements of the spectators, and refined the lowest. DFT tried 3 of its lowest paths, and a lower one may exist. Moves between sites, of the spectators too, are taken to be faster than the step.", "known_errors": ["Against 15 barriers of small molecules on Ru, Rh, Ir and NiAl, derived from measurements (three are those of functionals that match molecular beams, one of them RPBE), the mean absolute error was 0.41 eV (46% of the mean size) in rev-vdW-DF2, 0.50 (55%) in r²SCAN+rVV10, 0.35 (39%) in optB88-vdW and 0.16 (18%) in RPBE. On average rev-vdW-DF2 put the 7 from the gas 0.56 eV (77%) too low, the 5 splittings on the surface 0.29 eV (31%) too low and the 3 recombinations 0.28 eV (22%) too high. In rev-vdW-DF2, 29 differences between them of over 0.2 eV (0.87 on average) were 58% off, and 86% had the right sign. So rev-vdW-DF2 missed our pass mark (0.2 eV and 25%, with differences under 50% off and 85% right in sign). RPBE met it. Trends between faces are barely tested. No measured case had a halogen, a precursor or a large ligand, or was on Mo or a silicide.", "That check is of clean faces. Among spectators only two values were checked, water's binding among O on Ru and CO's barrier to burning among O on Rh (with 0.44 of a layer, against the measured 0.5), and the mean absolute error was 0.18 eV (20% of the mean size) in rev-vdW-DF2, 0.33 (37%) in r²SCAN+rVV10, 0.18 (21%) in optB88-vdW and 0.27 (30%) in RPBE. These are too few for a pass.", "A lower arrangement may exist. A fragment that is no step's reactant has seldom had such a start.", "Of 161 random states and tops on covered faces, a search twice as long from another seed found one lower by over 0.1 eV for 29 (18%), by 1.12 eV at most, and only a higher one for 25. It found one for 1 of the 2 that had none.", "In 14 random cases with no spin in the narrower cells, VASP's r²SCAN+rVV10 gave the saddles' heights over their two ends within 0.008 eV of this program's on average (1.0% of their mean size), and 0.04 eV at worst."], "outcome": "The top is a saddle that was converged on DFT's forces, with a negative curvature along its mode. DFT relaxations from its two sides gave the structures before and after it. Those could stop at 0.05 eV/Å, so either may be a shelf and no true minimum.", "top_above_the_reactants_eV": {"covered": {"rev-vdW-DF2": 1.37, "r²SCAN+rVV10": 1.43, "optB88-vdW": 1.47, "RPBE": 1.29, "range": "0.18 eV, 13% of their mean size (0.10 eV without RPBE)"}, "clean": {"rev-vdW-DF2": 1.01, "r²SCAN+rVV10": 1.07, "optB88-vdW": 1.07, "RPBE": 1.06}}, "top_above_the_free_molecule_eV": {"covered": {"r²SCAN+rVV10": -2.58, "optB88-vdW": -2.06, "RPBE": -0.53, "signs": "agree"}, "clean": {"rev-vdW-DF2": -4.58, "r²SCAN+rVV10": -5.05, "optB88-vdW": -4.13, "RPBE": -2.44}}, "top_above_the_products_eV": {"covered": {"rev-vdW-DF2": 1.05, "r²SCAN+rVV10": 1.14, "optB88-vdW": 1.05, "RPBE": 0.96, "range": "0.18 eV, 17% of their mean size (0.09 eV without RPBE)"}, "clean": {"rev-vdW-DF2": 0.84, "r²SCAN+rVV10": 0.92, "optB88-vdW": 0.89, "RPBE": 0.86}}, "reaction_energy_eV": {"covered": {"rev-vdW-DF2": 0.32, "r²SCAN+rVV10": 0.29, "optB88-vdW": 0.42, "RPBE": 0.33, "range": "0.13 eV, 38% of their mean size (0.13 eV without RPBE)", "signs": "agree"}, "clean": {"rev-vdW-DF2": 0.17, "r²SCAN+rVV10": 0.15, "optB88-vdW": 0.18, "RPBE": 0.2}}, "rise_of_the_top_from_the_clean_face_eV": {"rev-vdW-DF2": 2.28, "r²SCAN+rVV10": 2.47, "optB88-vdW": 2.07, "RPBE": 1.91, "range": "0.56 eV, 26% of their mean size (0.40 eV without RPBE)", "signs": "agree"}, "rates": {"about": "By transition-state theory, at kT/h over the highest in free energy of the top and the two sides, with no tunnelling, diffusion or count of equivalent paths. Where two fragments meet, a constant is per site, and is to be multiplied by both coverages. The adsorbate's atoms vibrate harmonically on a rigid slab, with imaginary modes and those under 50 cm⁻¹ raised to that, which understates the entropy of what is loosely bound. They leave out the layer's own vibrations and the entropy of its arrangements.", "°C": [200, 300, 400], "forward": {"rev-vdW-DF2_zero_point_change_to_the_top_eV": -0.16, "rev-vdW-DF2_prefactor_over_the_top_at_300_°C_per_s": "5.5e+12", "log10_rate_constant_per_s": {"rev-vdW-DF2": [-0.2, 2.1, 3.8], "r²SCAN+rVV10": [-0.8, 1.6, 3.3], "optB88-vdW": [-1.3, 1.2, 3.0], "RPBE": [0.6, 2.8, 4.3], "range": [1.9, 1.6, 1.3], "range_without_RPBE": [1.1, 0.9, 0.8]}}, "backward": {"rev-vdW-DF2_zero_point_change_to_the_top_eV": -0.02, "rev-vdW-DF2_prefactor_over_the_top_at_300_°C_per_s": "9.2e+12", "log10_rate_constant_per_s": {"rev-vdW-DF2": [2.0, 3.9, 5.3], "r²SCAN+rVV10": [1.0, 3.2, 4.6], "optB88-vdW": [2.0, 3.9, 5.3], "RPBE": [2.9, 4.7, 5.9], "range": [1.9, 1.5, 1.3], "range_without_RPBE": [1.0, 0.7, 0.7]}}, "from_the_gas": {"about": "Of an ideal gas that is trapped at every collision, and then either leaves or takes this step, on 15 sites a nm². It assumes a free way to where the path begins, which may be a ready hole in the layer, so the real chance may be orders of magnitude lower.", "collisions_per_site_and_s_at_10_Pa": [8000.0, 7300.0, 6700.0], "log10_chance_per_collision_if_the_way_in_is_free": {"rev-vdW-DF2": [0.0, 0.0, 0.0], "r²SCAN+rVV10": [0.0, 0.0, 0.0], "optB88-vdW": [0.0, 0.0, 0.0], "RPBE": [-0.1, -0.6, -1.2], "range": [0.1, 0.6, 1.2], "range_without_RPBE": [0.0, 0.0, 0.0]}}}, "in_rev-vdW-DF2": {"apart": {"cyclo[C(CCH)CHCHCHCHCH]*": "C to 3 Mo (×2); C to 1 Mo", "cyclo[C(CCH)CCHCHCHCH]*": "C to 3 Mo (×2); C to 1 Mo (×2)", "H*": "H to 2 Mo"}, "along_the_path": {"before": {"eV_against_the_top_on_the_structures_mesh": -1.35, "parting_C5–H6_Å": 1.09, "bonded": "C to 3 Mo (×2); C to 1 Mo"}, "top": {"eV_against_the_top_on_the_structures_mesh": 0.0, "parting_C5–H6_Å": 1.73, "bonded": "C to 3 Mo (×2); C to 1 Mo; H to 2 Mo"}, "after": {"eV_against_the_top_on_the_structures_mesh": -0.69, "parting_C5–H6_Å": 3.04, "bonded": "C to 3 Mo (×2); C to 1 Mo; C to 2 Mo; H to 2 Mo"}}, "at_the_top": {"bonds_to_the_slab_Å": {"C1–Mo(s)": [2.15, 2.31, 2.33], "C3–Mo(s)": [2.17, 2.28, 2.41], "C5–Mo(s)": [2.32], "H6–Mo(s)": [1.79, 1.99]}, "own_bonds_Å": {"C1–C3": 1.39, "C3–C4": 1.46, "C4–C5": 1.42, "C5–C7": 1.4, "C7–C9": 1.4, "C9–C11": 1.4, "C4–C13": 1.4, "C11–C13": 1.39}, "bader_charge_e": -1.26, "bader_charges_e": {"C1": -0.52, "C3": -0.53, "C4": 0.03, "C5": -0.32, "C7": 0.01, "C9": 0.0, "C11": 0.0, "C13": -0.01}, "work_function_eV": {"the_layer_alone": 5.94, "with_it": 5.25}, "wavenumbers_cm-1": "745i 57 91 118 164 204 257 305 358 405 433 520 531 611 648 694 728 800 808 837 922 946 966 981 1028 1080 1090 1158 1159 1242 1313 1373 1408 1427 1533 1544 1572 2982 3081 3089 3105 3130", "to_the_nearest_spectators_Å": ["H6–O(l) 2.25", "H8–O(l) 2.31", "H8–O(l) 2.46"], "structure_Å": "C1 0.00 0.00 1.47; H2 -0.42 0.35 2.43; C3 1.20 -0.71 1.46; C4 2.09 -1.09 2.55; C5 3.13 -1.92 2.04; H6 2.18 -3.01 1.08; C7 4.00 -2.52 2.96; H8 4.76 -3.24 2.65; C9 3.91 -2.18 4.31; H10 4.62 -2.63 5.01; C11 2.94 -1.29 4.78; H12 2.90 -1.04 5.84; C13 2.00 -0.75 3.90; H14 1.21 -0.09 4.25; Mo(s) -0.41 -1.69 -0.05; Mo(s) -1.28 0.85 -0.03; Mo(s) 1.45 0.92 -0.11; Mo(s) 2.32 -1.68 -0.12; Mo(s) 3.08 -4.27 -0.17; O(l) 1.69 -5.20 1.05; O(l) 6.26 -2.50 1.06; O(l) 4.40 -5.10 1.07"}}, "doubts": ["The barrier to getting through the layer from the gas has no estimate here, and may be what limits this step."], "run_times": ["a search for a fragment's layers with the learned potential PET-MAD (89 atoms): 1,288 s on 16 vCPUs (AMD EPYC).", "anneals by molecular dynamics, and relaxations with a learned potential, and not DFT (76 atoms): 125 s on one shared H100.", "relaxations with a learned potential, and not DFT (76 atoms): 2 s on one shared H100.", "rev-vdW-DF2 relaxation of a slab in our DFT code, 5 runs (76 atoms): 40 to 357 s each on 16 vCPUs (AMD EPYC, Intel Xeon).", "rev-vdW-DF2 single point on a slab in our DFT code, with a search for lower electronic states, 4 runs (76 to 90 atoms): 20 to 562 s each on 16 vCPUs (AMD EPYC).", "a search for a fragment's poses with the learned potential PET-MAD (78 atoms): 183 s on 16 vCPUs (AMD EPYC).", "a search for a step's saddles with the learned potential PET-MAD, 2 runs (78 to 90 atoms): 318 to 1,484 s each on 16 vCPUs (AMD EPYC, Intel Xeon).", "a search for a fragment's poses among spectators with the learned potential PET-MAD (90 atoms): 397 s on 16 vCPUs (AMD EPYC).", "rev-vdW-DF2 search for a saddle and its ends in our DFT code, with the learned potential PET-MAD choosing the steps (90 atoms): 2,657 s on 16 vCPUs (Intel Xeon).", "r²SCAN+rVV10 single point on a slab in our DFT code, with a search for lower electronic states, 2 runs (76 to 90 atoms): 150 to 444 s each on 16 vCPUs (AMD EPYC, Intel Xeon).", "optB88-vdW single point on a slab in our DFT code, with a search for lower electronic states, 2 runs (76 to 90 atoms): 68 to 69 s each on 16 vCPUs (AMD EPYC).", "RPBE single point on a slab in our DFT code, with a search for lower electronic states, 2 runs (76 to 90 atoms): 35 to 107 s each on 16 vCPUs (AMD EPYC, Intel Xeon).", "rev-vdW-DF2 force constants of an adsorbate by finite differences in our DFT code, 3 runs (90 atoms): 525 to 1,728 s each on 16 vCPUs (AMD EPYC, Intel Xeon)."]}